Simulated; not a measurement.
{"material": "amorphous SiO₂/largely crystalline HfO₂ with an oxide layer of 50% Dy and 50% Po", "family": "dipole layers between amorphous silica and largely crystalline hafnia", "design": {"dopant": "Dy", "codopant": "Po", "share": 50}, "added_cations_1e14_per_cm2": {"Dy": 3.63, "Po": 3.63}, "method": "Learned potentials made this structure. NEP89 quenched the two films, and PET-MAD relaxed them, and then, with every mass set to 25 u, melted the middle of the stack at 5000 K, held it at 3200 K for 4.5 ps, cooled it to 1400 K in 9 ps and then to 100 K, and relaxed it. r²SCAN in our DFT code at 500 eV (PAW, Γ point, dipole correction) then relaxed it for up to 12 steps, towards 0.12 eV/Å. Atoms tagged 0 stayed where the potentials put them, and those tagged 2 moved as one body. The undoped stacks' and crystalline oxides' values were calculated beforehand in our DFT code, with the same PAW files. A threshold shift is the vacuum step of a blank, which is the same stack with a layer of HfO₂, less this stack's. The learned potential is poor for open 4f shells, so it melted Y in place of Dy, and only the DFT relaxation tells the two apart. There Dy is trivalent, with its 4f electrons held in the core, so their levels are left out of the gap.", "check_against_measurements": "This method missed its check: for six elements, differences between mean shifts were 0.32 V off, where 0.25 was allowed and predicting no change gives 0.44. That supports a large change's direction, and not its size. The other quantities are unchecked. Measured with Dy alone, in other stacks: about −0.25 V from a 1 nm cap, of which an unknown share reached the interface (Van Elshocht et al., Journal of Vacuum Science and Technology B 27, 209, 2009). No measured shift was compared for Po.", "limits": "There is no silicon channel, gate metal or fixed charge, and the layer was put at the interface by hand. The potentials have no explicit long-range electrostatics. PET-MAD's energies favour large dipoles more than r²SCAN's do, so it probably exaggerates differences between layers. The slab's free faces can set its gap. The melt's height is fixed by an assumed volume for each oxide, which the added thickness mostly repeats.", "note": "This is one small glass. Its step scatters from glass to glass by 0.6 to 1.2 V, depending on the layer, so only the mean of many is a prediction. A state's shares are as our DFT code divides it among the atoms, and another division would give other shares.", "caution": "Some of these results are doubtful; see the notes after them.", "zero_of_the_shifts": "The blank only adds HfO₂ to HfO₂, which should shift nothing, yet its vacuum step lies 0.26 ± 0.05 V from that of the stack with no layer, for an unknown cause. So the zero of these shifts is unsure by about that much, and those from the blank were mostly more negative than the measured ones.", "threshold_shift_of_all_cells_V": {"mean": -0.681, "standard_error": 0.073, "cells": 126, "mean_from_the_stack_with_no_layer": -0.402}, "r2SCAN": {"vacuum_step_hafnia_less_silica_eV": -0.974, "slab_gap_eV": 3.139, "highest_filled_state_shares": {"O": 0.95, "Si": 0.0, "Hf": 0.05, "Dy": 0.0, "Po": 0.0}, "lowest_empty_state_shares": {"O": 0.49, "Si": 0.02, "Hf": 0.02, "Dy": 0.02, "Po": 0.45}, "threshold_shift_V": -0.042, "largest_force_left_eV_per_angstrom": 0.046, "dopants": {"Dy": {"effective_coordination_number": 5.38, "oxygen_bond_angstrom": 2.258, "share_of_its_oxygens_on_Si": 0.42, "share_of_its_oxygens_on_Hf": 0.42}, "Po": {"effective_coordination_number": 4.28, "oxygen_bond_angstrom": 2.131, "share_of_its_oxygens_on_Si": 0.33, "share_of_its_oxygens_on_Hf": 0.5}}, "Si_O_Si_bridges": 42, "oxygens_on_one_Si": 12, "O_O_bonds": 0}, "structure_from_the_learned_potentials": {"cell_angstrom": [10.5, 10.5, 30.0], "elements": "O Si O O O Si Si Si Si O O Si O O O O Si O O O O O O Si O Si O O O O O Si O O O O Si O O Si O O Si O Si Si O O O Si Si Si Si O Si Si O Si O O O Si Si O O O O O O O O O O Hf O O O Hf Hf Hf O O O Hf O O O O Hf Hf Hf Hf O Hf Hf O O O O O Hf Hf O O O Hf Hf Hf O O O O O O O Hf O O O O O O O Hf O O Hf Hf Hf O O Hf O O O O Hf O O O O O O Hf Dy O O O Po O O O Po O O Dy Dy O Po O Po Dy O O O O", "tags": "1001110111111100000110001101011101111010101110000101000111010000011100012222111221212111111121221122212122212222111211122112121221112211221122121111111111111111111111", "positions_angstrom": [[3.376, 3.903, 13.639], [4.524, 10.298, 6.112], [1.972, 4.996, 6.658], [3.481, 0.147, 10.107], [6.691, 4.282, 18.65], [4.078, 2.895, 12.466], [3.104, 3.962, 7.229], [8.647, 5.687, 11.495], [3.684, 10.422, 11.704], [0.899, 8.264, 10.63], [8.977, 4.358, 16.823], [2.013, 7.684, 11.666], [0.994, 3.15, 13.043], [7.523, 2.467, 10.223], [4.598, 0.019, 7.75], [3.506, 0.895, 5.449], [0.924, 6.164, 7.124], [7.426, 4.479, 6.506], [9.435, 8.549, 8.822], [10.06, 2.217, 11.015], [3.354, 1.399, 12.341], [1.912, 10.171, 7.054], [0.801, 6.593, 8.693], [9.848, 1.529, 6.457], [8.029, 10.399, 15.291], [7.939, 7.428, 14.036], [3.828, 8.836, 5.888], [8.113, 1.157, 12.5], [4.62, 3.964, 6.562], [1.235, 7.387, 13.071], [1.36, 4.075, 10.534], [10.382, 7.528, 9.628], [3.237, 8.404, 8.407], [5.562, 2.712, 13.004], [8.06, 6.68, 12.59], [7.127, 8.778, 13.607], [1.904, 3.543, 14.338], [7.57, 10.186, 7.706], [7.011, 6.438, 14.906], [2.565, 8.672, 6.933], [0.292, 1.799, 18.872], [9.697, 3.078, 6.863], [2.536, 1.072, 16.22], [2.163, 2.094, 15.029], [0.491, 8.054, 14.384], [2.15, 1.126, 6.332], [9.974, 0.565, 7.77], [9.91, 5.659, 6.74], [6.497, 2.114, 7.093], [2.827, 4.765, 10.294], [7.138, 0.727, 6.522], [8.59, 1.5, 11.018], [8.919, 4.444, 7.212], [8.658, 4.427, 8.83], [4.135, 9.626, 9.035], [7.349, 3.973, 9.69], [5.326, 8.835, 9.767], [0.306, 3.506, 11.631], [6.092, 4.233, 8.708], [2.939, 9.0, 12.017], [2.488, 2.455, 7.228], [8.942, 10.105, 8.588], [6.124, 3.7, 7.164], [1.508, 7.546, 6.45], [8.492, 1.073, 5.677], [7.296, 4.995, 10.932], [8.705, 0.158, 10.093], [9.333, 6.615, 10.405], [3.309, 4.565, 8.694], [6.03, 0.002, 5.576], [0.724, 1.404, 5.6], [3.894, 3.84, 11.139], [3.678, 2.756, 22.733], [5.428, 3.872, 23.014], [0.182, 5.282, 22.532], [5.422, 5.243, 24.483], [2.003, 6.599, 20.75], [5.406, 8.14, 19.213], [7.077, 5.382, 20.391], [7.181, 1.289, 24.124], [7.179, 0.033, 22.542], [8.806, 1.377, 20.309], [1.927, 10.493, 24.496], [5.3, 3.064, 17.631], [7.176, 8.007, 22.724], [5.478, 9.342, 20.865], [1.885, 9.388, 20.962], [8.941, 7.236, 17.215], [1.964, 8.094, 19.428], [3.72, 0.251, 20.521], [0.202, 5.46, 20.382], [2.009, 2.95, 19.09], [3.667, 5.283, 22.532], [7.061, 0.378, 20.408], [8.932, 3.871, 23.017], [8.925, 5.246, 24.484], [2.098, 1.383, 20.381], [5.428, 4.21, 20.976], [8.934, 10.494, 24.494], [5.429, 10.494, 24.497], [5.426, 9.124, 23.024], [3.796, 5.406, 20.392], [3.676, 0.032, 22.54], [5.382, 6.669, 20.664], [0.181, 2.756, 22.735], [3.672, 6.534, 24.118], [1.929, 3.874, 23.02], [0.103, 0.262, 20.373], [0.18, 0.034, 22.536], [0.175, 8.008, 22.728], [5.432, 2.436, 24.543], [1.921, 7.687, 24.547], [8.941, 4.176, 20.78], [5.166, 6.875, 12.377], [7.279, 9.536, 18.846], [3.68, 1.287, 24.124], [7.008, 6.923, 18.862], [5.508, 8.928, 17.101], [0.435, 6.88, 18.799], [1.931, 2.436, 24.551], [5.427, 7.684, 24.546], [8.944, 9.427, 20.886], [8.97, 6.62, 20.425], [7.174, 6.537, 24.113], [5.827, 1.487, 16.091], [7.171, 5.282, 22.528], [6.931, 0.137, 17.022], [8.927, 9.124, 23.02], [0.181, 1.285, 24.124], [5.297, 1.366, 20.433], [9.481, 7.426, 14.537], [9.012, 8.047, 19.028], [7.183, 2.757, 22.73], [8.922, 7.686, 24.544], [3.587, 9.47, 18.979], [1.96, 4.064, 20.837], [1.925, 9.124, 23.021], [3.674, 8.007, 22.733], [5.47, 4.414, 16.22], [3.794, 3.998, 18.816], [1.925, 5.244, 24.494], [8.93, 2.437, 24.55], [3.684, 6.962, 18.785], [0.175, 6.538, 24.117], [6.464, 0.817, 13.781], [1.101, 0.375, 16.602], [6.803, 1.634, 18.456], [4.135, 7.275, 15.026], [6.27, 8.3, 11.591], [3.492, 10.397, 15.561], [1.371, 4.624, 15.339], [2.673, 6.303, 10.977], [8.939, 2.736, 18.533], [9.686, 4.608, 12.038], [0.596, 4.36, 18.644], [5.058, 5.573, 14.215], [0.169, 5.804, 16.785], [5.225, 10.118, 12.245], [3.506, 8.496, 16.418], [1.264, 7.65, 15.738], [9.973, 0.746, 15.315], [7.3, 5.711, 16.978], [0.225, 9.345, 18.974], [3.188, 1.906, 17.483], [8.903, 1.079, 17.176], [0.252, 9.664, 14.193]]}, "structure_after_r2SCAN": {"cell_angstrom": [10.5, 10.5, 30.0], "elements": "O Si O O O Si Si Si Si O O Si O O O O Si O O O O O O Si O Si O O O O O Si O O O O Si O O Si O O Si O Si Si O O O Si Si Si Si O Si Si O Si O O O Si Si O O O O O O O O O O Hf O O O Hf Hf Hf O O O Hf O O O O Hf Hf Hf Hf O Hf Hf O O O O O Hf Hf O O O Hf Hf Hf O O O O O O O Hf O O O O O O O Hf O O Hf Hf Hf O O Hf O O O O Hf O O O O O O Hf Dy O O O Po O O O Po O O Dy Dy O Po O Po Dy O O O O", "tags": "1001110111111100000110001101011101111010101110000101000111010000011100012222111221212111111121221122212122212222111211122112121221112211221122121111111111111111111111", "positions_angstrom": [[3.471, 3.878, 13.584], [4.524, 10.298, 6.112], [1.972, 4.996, 6.658], [3.48, 0.145, 10.102], [6.944, 4.214, 18.555], [4.146, 2.854, 12.417], [3.104, 3.962, 7.229], [8.669, 5.686, 11.477], [3.696, 10.41, 11.696], [0.889, 8.225, 10.654], [9.191, 4.318, 16.802], [2.043, 7.653, 11.654], [1.025, 3.146, 13.043], [7.526, 2.454, 10.207], [4.598, 0.019, 7.75], [3.506, 0.895, 5.449], [0.924, 6.164, 7.124], [7.426, 4.479, 6.506], [9.435, 8.549, 8.822], [10.067, 2.26, 10.993], [3.358, 1.39, 12.318], [1.912, 10.171, 7.054], [0.801, 6.593, 8.693], [9.848, 1.529, 6.457], [8.247, 10.326, 15.22], [8.01, 7.477, 13.987], [3.828, 8.836, 5.888], [8.182, 1.157, 12.495], [4.62, 3.964, 6.562], [1.31, 7.327, 13.069], [1.396, 4.085, 10.554], [10.378, 7.522, 9.622], [3.237, 8.404, 8.407], [5.622, 2.616, 12.945], [8.11, 6.73, 12.539], [7.151, 8.801, 13.549], [2.011, 3.515, 14.286], [7.57, 10.186, 7.706], [7.114, 6.457, 14.859], [2.565, 8.672, 6.933], [0.496, 1.786, 18.83], [9.697, 3.078, 6.863], [2.706, 1.033, 16.128], [2.272, 2.062, 14.961], [0.595, 8.044, 14.374], [2.15, 1.126, 6.332], [9.974, 0.565, 7.77], [9.91, 5.659, 6.74], [6.497, 2.114, 7.093], [2.866, 4.753, 10.291], [7.138, 0.727, 6.522], [8.614, 1.511, 11.004], [8.919, 4.444, 7.212], [8.658, 4.427, 8.83], [4.135, 9.626, 9.035], [7.352, 3.965, 9.688], [5.328, 8.834, 9.769], [0.331, 3.523, 11.635], [6.092, 4.233, 8.708], [2.96, 8.979, 11.988], [2.488, 2.455, 7.228], [8.942, 10.105, 8.588], [6.124, 3.7, 7.164], [1.508, 7.546, 6.45], [8.492, 1.073, 5.677], [7.316, 4.968, 10.951], [8.721, 0.162, 10.091], [9.309, 6.592, 10.346], [3.309, 4.565, 8.694], [6.03, 0.002, 5.576], [0.724, 1.404, 5.6], [3.944, 3.808, 11.099], [3.918, 2.693, 22.638], [5.668, 3.81, 22.919], [0.421, 5.22, 22.437], [5.661, 5.181, 24.388], [2.24, 6.552, 20.667], [5.627, 8.082, 19.117], [7.293, 5.34, 20.302], [7.421, 1.227, 24.029], [7.418, -0.03, 22.447], [9.019, 1.332, 20.251], [2.167, 10.431, 24.401], [5.527, 3.017, 17.556], [7.415, 7.944, 22.63], [5.71, 9.282, 20.758], [2.128, 9.344, 20.866], [9.154, 7.188, 17.146], [2.187, 8.045, 19.358], [3.96, 0.191, 20.434], [0.442, 5.412, 20.301], [2.232, 2.885, 19.001], [3.906, 5.221, 22.437], [7.291, 0.321, 20.327], [9.171, 3.809, 22.922], [9.164, 5.184, 24.389], [2.353, 1.334, 20.282], [5.664, 4.165, 20.873], [9.173, 10.431, 24.399], [5.668, 10.432, 24.402], [5.665, 9.062, 22.929], [4.021, 5.344, 20.302], [3.915, -0.031, 22.445], [5.588, 6.624, 20.561], [0.42, 2.694, 22.64], [3.911, 6.472, 24.023], [2.168, 3.811, 22.926], [0.329, 0.227, 20.282], [0.42, -0.029, 22.441], [0.414, 7.945, 22.633], [5.672, 2.374, 24.448], [2.16, 7.624, 24.452], [9.18, 4.095, 20.614], [5.204, 6.854, 12.34], [7.504, 9.478, 18.744], [3.919, 1.224, 24.029], [7.232, 6.864, 18.783], [5.698, 8.87, 16.996], [0.636, 6.846, 18.759], [2.171, 2.374, 24.456], [5.666, 7.621, 24.451], [9.172, 9.364, 20.78], [9.189, 6.558, 20.362], [7.413, 6.474, 24.018], [6.052, 1.432, 16.009], [7.411, 5.22, 22.433], [7.189, 0.116, 16.957], [9.166, 9.062, 22.925], [0.42, 1.223, 24.029], [5.527, 1.312, 20.367], [9.546, 7.505, 14.474], [9.237, 7.997, 18.971], [7.422, 2.695, 22.635], [9.161, 7.624, 24.45], [3.811, 9.416, 18.868], [2.197, 4.012, 20.737], [2.164, 9.062, 22.926], [3.914, 7.945, 22.638], [5.673, 4.366, 16.142], [4.035, 3.938, 18.726], [2.165, 5.182, 24.399], [9.169, 2.374, 24.456], [3.896, 6.913, 18.663], [0.414, 6.476, 24.022], [6.538, 0.745, 13.762], [1.286, 0.328, 16.531], [7.018, 1.582, 18.385], [4.265, 7.25, 14.986], [6.27, 8.288, 11.568], [3.686, 10.386, 15.456], [1.541, 4.601, 15.308], [2.725, 6.294, 10.954], [9.144, 2.75, 18.534], [9.729, 4.643, 12.052], [0.829, 4.319, 18.563], [5.169, 5.548, 14.199], [0.377, 5.764, 16.767], [5.236, 10.103, 12.232], [3.713, 8.509, 16.362], [1.369, 7.616, 15.716], [10.157, 0.721, 15.258], [7.525, 5.67, 16.894], [0.454, 9.311, 18.891], [3.38, 1.854, 17.384], [9.125, 1.066, 17.1], [0.45, 9.66, 14.158]]}, "notes_on_the_results": {"known_limit": "Where our DFT code holds a lanthanide's 4f shell in the core, it uses pslibrary's PAW files with an added f projector. That projector was set by agreement with VASP, so a repeat in VASP isn't wholly independent. "}, "run_times": ["melt and quench of 2 cells with the learned potential PET-MAD, 64 runs (166 atoms): 2,064 to 7,037 s each on 4 vCPUs (AMD EPYC, Intel Xeon).", "r²SCAN relaxation in our DFT code, 128 runs (166 atoms): 518 to 2,985 s each on 16 vCPUs (AMD EPYC, Intel Xeon).", "HSE06 single point in our DFT code, 4 runs (166 atoms): 875 to 1,582 s each on 16 vCPUs (AMD EPYC, Intel Xeon)."]}